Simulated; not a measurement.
{"formula": "NpSi", "space_group": "Cmcm", "property": "Bader charges", "method": {"name": "r²SCAN, with Bader's analysis of the density", "program": "our DFT code", "known_error": "In our tests on over 100 crystals, our DFT code's and VASP's mean charges of an element differed by 0.01 e in the median, and by about 0.3 e at most, in perchlorates, where our DFT code's match a calculation with all the electrons."}, "notes": ["A Bader charge is not an oxidation state: in a salt it's usually smaller, and in an alloy it also counts how the atoms share the space.", "Our own script averages the atoms' charges, and gives any maximum of the density on a bond between two like atoms of a non-metal or metalloid to those atoms.", "Electrons between the atoms, as in an electride, count as an atom's unless the density has a maximum there.", "The values leave out spin–orbit coupling.", "The remaining notes are on the crystal's structure and ground state.", "A real form can lie above another if it is made at high pressure or temperature. DFT can also misrank two forms, as r²SCAN puts rutile above anatase, and hcp Co above bcc.", "A partly filled 5f shell has several states in r²SCAN, and a calculation can end in one that is up to 0.1 eV per atom above the lowest, with another gap and another ranking of the magnetic orders. In our tests, r²SCAN's volumes for metals with moments on uranium, plutonium or americium ran from 6% too small to 15% too large.", "The ground state's moments on neptunium are the spins alone, without the orbital moments that spin–orbit coupling brings. The real moments on neptunium, and their order, may be quite different, and in many such metals they vanish.", "DFT can miss strong correlation in the 5f bands of neptunium, so the real states at the Fermi level may be quite different.", "r²SCAN can give a metal moments that are too large, or that the real one lacks, and can choose the wrong order."], "caution": "The crystal's structure or ground state is in some doubt; see the notes after the results.", "values": {"mean_charges_e": {"Np": 1.1, "Si": -1.1}, "mean_basin_volumes_Å3": {"Np": 23.4, "Si": 21.5}}, "structure": {"cell": {"a": 4.414, "b": 12.751, "c": 6.387}, "sites": [["Np", "4c", 0, 0.0524, 0.25], ["Np", "4c", 0, 0.7753, 0.25], ["Si", "8f", 0, 0.4051, 0.0584]], "relaxed_in": "r²SCAN", "starting_structure": "a measured one from the Crystallography Open Database"}, "ground_state": {"method": "r²SCAN", "program": "our DFT code", "energy_above_hull_meV_per_atom": 24, "magnetic_order": "antiferromagnetic"}, "notes_on_the_results": {"notes": ["The remaining notes are on the crystal's structure and ground state.", "Its volume ends 7% larger than in the measured structure from which it began, which is beyond the usual error.", "The crystal lies 24 meV per atom above another structure of this formula, a measured one (COD 1531249) in space group Pnma.", "In its magnetic order, a distortion shifts atoms by up to 0.02 Å, which is averaged out in the structure that is given."]}, "run_times": {"this_property": ["Our DFT code, r²SCAN single point with Bader charges (16 atoms, 288 k-points, spin-polarised): 5.5 min on 16 vCPUs (AMD EPYC)."]}}